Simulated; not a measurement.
{"fragment": "H", "formula": "H", "covered_by": "Cl*, 9 in the cell, or 8.1 a nm²", "face": "CoSi₂(111)", "about": "Part of a network of reactions for the thermal atomic layer deposition of CoSi2 on itself. The slab was cut from the crystal at rev-vdW-DF2's lattice (a = 5.349 Å), and is 10.7 Å thick, with its lowest 50% of atoms held and Si outermost. In rev-vdW-DF2 it had the lowest surface energy of 18 endings of 9 low-index faces that aren't polar, each in its smallest cell, at chemical potentials midway between those of the film's equilibria with its two neighbouring solids. In rev-vdW-DF2's tests of this slab with Cl, CO and an adatom, a finer k-mesh than the energies' moved an energy of adsorption by up to 0.02 eV (1.6%), a wider cell (where the site was the same) by 0.01 eV (1.2%), and more held layers by 0.09 eV (7.5%), where the percentages are of those energies' mean size.", "method": "Plane-wave PAW DFT in our DFT code. rev-vdW-DF2 made the structures and vibrations, from starts that learned potentials proposed, and r²SCAN+rVV10, optB88-vdW and RPBE are single points on those structures. optB88-vdW is close kin to rev-vdW-DF2, so their agreement shows little. RPBE has no dispersion, so it binds large fragments too weakly, to the slab and to each other. A star marks what is adsorbed. Energies are electronic, with no zero-point energy unless they say so. PET-MAD ran with D3 dispersion. The slab is Co36Si72, with its lowest 54 atoms held, in a cell of 1.12 nm² by 25 Å, with a dipole correction. Its k-mesh is 2×2 shifted for structures and 3×3 shifted for energies, which are extrapolated from a Gaussian smearing of 0.2 eV. Each energy had a search for lower electronic states. rev-vdW-DF2's also tested for a magnet, and the other methods have spin only where it found one. In a bond or a structure the slab's atoms are marked (s) and the layer's (l), and z is from the slab's highest atom under the layer alone. Atoms count as bonded within 1.22 times the sum of their covalent radii plus 0.1 Å, and hollows of different stacking aren't told apart. Wavenumbers are with the slab held still, so by the reduced mass the stretch of a bond to one of its atoms is too low, by up to about half where that atom is much the lighter. The layer is held still too, so the stretch of a heavy atom's bond to one of its light atoms can be several times too low. The layer's copies are spectators, and whatever the equation names is added to them. Every structure has that same count, which stay whole on the slab but are arranged anew, and its energy is taken against the layer alone, as its own search arranged it, which needn't be the lowest way. What is added can squeeze the spectators into the rest of a small cell, which can cost more than on a wide face at this coverage. Only a metal atom that is added, bare or in a complex, may bond to spectators, and not if one of its ligands is their like. Any other bond to one counts as another species, and so as another step. Whether such a layer would form, or last at a process's temperature, isn't tested here.", "the_layer_alone_in_rev-vdW-DF2": {"copies_by_their_bonds": {"Cl to 1 Si": 9}, "it_rebuilds_the_face": "It moves atoms of the slab by up to about 0.9 Å."}, "known_errors": ["Against 9 binding energies of H, O and small molecules on Ru, Rh and Ir, derived from measurements, the mean absolute error was 0.33 eV (29% of the mean size) in rev-vdW-DF2, 0.49 (43%) in r²SCAN+rVV10, 0.33 (29%) in optB88-vdW and 0.29 (25%) in RPBE. In rev-vdW-DF2, all of them were too strong. RPBE's error is mostly that of NH₃ and two alkanes, which it binds too weakly or not at all. In rev-vdW-DF2, 7 differences between them of over 0.2 eV (0.61 on average) were 25% off, and 100% had the right sign. So rev-vdW-DF2 missed our pass mark (0.2 eV and 25%, with differences under 50% off and 85% right in sign). Trends between faces are barely tested. No measured case had a halogen, a precursor or a large ligand, or was on Mo or a compound.", "That check is of clean faces. Among spectators only two values were checked, water's binding among O on Ru and CO's barrier to burning among O on Rh (with 0.44 of a layer, against the measured 0.5), and the mean absolute error was 0.18 eV (20% of the mean size) in rev-vdW-DF2, 0.33 (37%) in r²SCAN+rVV10, 0.18 (21%) in optB88-vdW and 0.27 (30%) in RPBE. These are too few for a pass.", "A lower arrangement may exist. A fragment that is no step's reactant has seldom had such a start.", "Of 161 random states and tops on covered faces, a search twice as long from another seed found one lower by over 0.1 eV for 29 (18%), by 1.12 eV at most, and only a higher one for 25. It found one for 1 of the 2 that had none.", "In 14 random cases with no spin in the narrower cells, VASP's r²SCAN+rVV10 gave the saddles' heights over their two ends within 0.008 eV of this program's on average (1.0% of their mean size), and 0.04 eV at worst."], "search": "The learned potential PET-MAD relaxed 56 starts, and then 32 changes to the lowest. Another learned potential relaxed the lowest again. DFT relaxed 2 of the proposed structures.", "reaction": "0.5 H2(g) → H*", "its_energy_eV": {"covered": {"rev-vdW-DF2": -0.19, "r²SCAN+rVV10": -0.34, "optB88-vdW": -0.1, "RPBE": -0.03, "range": "0.31 eV, 188% of their mean size (0.24 eV without RPBE)", "signs": "too near zero to tell"}, "clean": {"rev-vdW-DF2": -0.35, "r²SCAN+rVV10": -0.5, "optB88-vdW": -0.31, "RPBE": -0.27}}, "rise_from_the_clean_face_eV": {"rev-vdW-DF2": 0.17, "r²SCAN+rVV10": 0.16, "optB88-vdW": 0.2, "RPBE": 0.24, "range": "0.08 eV, 42% of their mean size (0.04 eV without RPBE)", "signs": "agree"}, "in_rev-vdW-DF2": {"bonded": "H to 1 Co", "bonded_on_the_clean_face": "H to 1 Co and 1 Si", "bonds_to_the_slab_Å": {"H1–Co(s)": [1.48]}, "bader_charge_e": -0.12, "work_function_eV": {"the_layer_alone": 5.96, "with_it": 5.92}, "wavenumbers_cm-1": "429 435 2022", "to_the_nearest_spectators_Å": ["H1–Cl(l) 2.62", "H1–Cl(l) 2.76", "H1–Cl(l) 2.77"], "structure_Å": "H1 0.00 0.00 0.58; Co(s) -0.17 0.10 -0.89; Cl(l) 1.86 -1.08 2.07; Cl(l) -2.08 -1.05 2.07; Cl(l) -0.14 2.33 2.07"}, "notes_on_the_results": {"doubts": ["H*, with the layer, moves an atom of the slab by about 0.94 Å, so it doesn't simply lie on the face as that was cut."]}, "run_times": ["a search for a fragment's layers with the learned potential PET-MAD (126 atoms): 2,509 s on 16 vCPUs (AMD EPYC).", "anneals by molecular dynamics, and relaxations with a learned potential, and not DFT (117 atoms): 111 s on one shared H100.", "relaxations with a learned potential, and not DFT, 2 runs (117 to 118 atoms): 1 s each on one shared H100.", "rev-vdW-DF2 relaxation of a slab in our DFT code, 4 runs (117 to 118 atoms): 76 to 511 s each on 16 vCPUs (AMD EPYC, Intel Xeon).", "rev-vdW-DF2 single point on a slab in our DFT code, with a search for lower electronic states, 4 runs (117 to 118 atoms): 31 to 929 s each on 16 vCPUs (AMD EPYC, Intel Xeon).", "a search for a fragment's poses with the learned potential PET-MAD (109 atoms): 80 s on 16 vCPUs (Intel Xeon).", "a search for a fragment's poses among spectators with the learned potential PET-MAD (118 atoms): 370 s on 16 vCPUs (Intel Xeon).", "r²SCAN+rVV10 single point on a slab in our DFT code, with a search for lower electronic states, 2 runs (117 to 118 atoms): 171 to 283 s each on 16 vCPUs (AMD EPYC, Intel Xeon).", "optB88-vdW single point on a slab in our DFT code, with a search for lower electronic states, 2 runs (117 to 118 atoms): 69 to 87 s each on 16 vCPUs (AMD EPYC, Intel Xeon).", "RPBE single point on a slab in our DFT code, with a search for lower electronic states, 2 runs (117 to 118 atoms): 36 to 40 s each on 16 vCPUs (AMD EPYC).", "rev-vdW-DF2 force constants of an adsorbate by finite differences in our DFT code (118 atoms): 85 s on 16 vCPUs (AMD EPYC)."]}